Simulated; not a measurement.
{"formula": "BaPtH6", "space_group": "R-3m", "property": "electric field gradients and quadrupole couplings", "method": {"name": "r²SCAN", "program": "dft", "known_error": "In our tests on 74 crystals, 83 quadrupole couplings of various elements lay typically 10% from the measured ones, and within 25% four times in five, though small ones can be far off."}, "notes": ["The gradients are for atoms at rest. Vzz is the tensor's principal value of largest size. A coupling is the size of eQVzz/h, for the isotope's tabulated quadrupole moment Q (Stone, IAEA, INDC(NDS)-0833, 2021).", "Spin–orbit coupling is left out, which can move the gradients at and beside Pt. In our tests it moved some heavy elements' by next to nothing, and Bi's in Bi₂Se₃ by over half.", "Our tests had no ²H.", "The remaining notes are on the crystal's structure and ground state.", "The gap in r²SCAN is typically 20 to 30% too narrow, by our tests.", "With spin–orbit coupling a gap in r²SCAN is usually too narrow, so it needn't be nearer the real one than the gap without."], "structure": {"cell": {"a": 5.09, "c": 12.768}, "sites": [["Ba", "3a", 0, 0, 0], ["Pt", "3b", 0, 0, 0.5], ["H", "18h", 0.154, 0.846, 0.4288]], "relaxed_in": "r²SCAN", "starting_structure": "a calculated one, made by putting other elements into a structure from the Materials Project or the Crystallography Open Database and relaxing it with the learned potential PET-OMat"}, "values": {"sites": {"Ba": {"Vzz_1e21_V_per_m2": 3.69, "asymmetry": 0.0, "Vzz_axis": "along c", "isotope": "137Ba", "quadrupole_coupling_size_MHz": 21.1, "highest_NQR_line_MHz": 10.5}, "Pt": {"Vzz_1e21_V_per_m2": null}, "H": {"Vzz_1e21_V_per_m2": 1.3, "asymmetry": 0.14, "isotope": "2H", "quadrupole_coupling_size_MHz": 0.09, "highest_NQR_line_MHz": 0.07}}}, "ground_state": {"method": "r²SCAN", "program": "dft", "energy_above_hull_meV_per_atom": 0, "magnetic_order": "none"}, "notes_on_the_results": {"notes": ["In 10²¹ V/m², Vzz comes out as −2.91 (asymmetry 0.00) at Pt. That isn't given as a value, since it's what is left of large parts that cancel, on which our codes have disagreed."]}, "run_times": {"this_property": ["r²SCAN single point with electric field gradients (8 atoms, 432 k-points): 4 s on 4 vCPUs (AMD EPYC)."]}}